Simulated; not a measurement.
{"formula": "AuGaBi3", "space_group": "Ima2", "property": "electric field gradients and quadrupole couplings", "method": {"name": "r²SCAN+rVV10", "program": "dft", "known_error": "These runs use's own PAW data, which differ from the ground state's."}, "notes": ["Spin–orbit coupling is left out, which can move the gradients at and beside Au and Bi. In our tests it moved some heavy elements' by next to nothing, and Bi's in Bi₂Se₃ by over half."], "caution": "Some of these results are doubtful; see the notes after them.", "values": {"sites": {"Au": {"Vzz_1e21_V_per_m2": 16.7, "asymmetry": 0.37, "isotope": "197Au", "quadrupole_coupling_size_MHz": 221, "highest_NQR_line_MHz": 113}, "Ga": {"Vzz_1e21_V_per_m2": 10.1, "asymmetry": 0.92, "isotope": "69Ga", "quadrupole_coupling_size_MHz": 41.6, "highest_NQR_line_MHz": 23.5}, "Bi1": {"Vzz_1e21_V_per_m2": -16.1, "asymmetry": 0.58, "Vzz_axis": "towards a neighbouring Ga", "isotope": "209Bi", "quadrupole_coupling_size_MHz": 165, "highest_NQR_line_MHz": 26.7}, "Bi2": {"Vzz_1e21_V_per_m2": 23.5, "asymmetry": 0.32, "Vzz_axis": "towards a neighbouring Bi", "isotope": "209Bi", "quadrupole_coupling_size_MHz": 240, "highest_NQR_line_MHz": 39.6}}}, "structure": {"cell": {"a": 11.748, "b": 6.994, "c": 6.781}, "sites": [["Au", "4b", 0.25, 0.0193, 0], ["Ga", "4b", 0.25, 0.1576, 0.3387], ["Bi", "4b", 0.25, 0.6306, 0.1175], ["Bi", "8c", 0.0139, 0.2203, 0.0548]], "relaxed_in": "r²SCAN+rVV10", "starting_structure": "a calculated one from the Alexandria database"}, "ground_state": {"method": "r²SCAN+rVV10", "program": "dft", "energy_above_hull_meV_per_atom": 133, "magnetic_order": "none"}, "notes_on_the_results": {"notes": ["The gradients are for atoms at rest. Vzz is the tensor's principal value of largest size. A coupling is the size of eQVzz/h, for the isotope's tabulated quadrupole moment Q (Stone, IAEA, INDC(NDS)-0833, 2021, and for Bi arXiv:2503.19488). A site's number counts its element's sites in the structure's order.", "By Löwdin's projections in the DFT code, Bi1's p orbital along the axis of Vzz holds 1.10 electrons, and the two across it 1.10 each on average; Bi2's p orbital along the axis of Vzz holds 0.96 electrons, and the two across it 1.03 each on average. These counts move charge from anions to cations, so they compare only between sites with like neighbours, and to about 0.03 electron. In our tests an imbalance of under 0.2 electron followed the gradient poorly.", "The gradient at Au is less sure than the known error says. Those of linear gold(I) were 11 to 38% too small, and those of square-planar gold(III) up to 1.9 mm/s off, most of all where the measured one is near zero.", "At Au and Ga, a coarser mesh of k-points may change the gradient by up to a quarter, or by 0.04 × 10²¹ V/m² where it is small.", "Where the asymmetry is near 1, Vzz's sign and axis say little.", "The remaining notes are on the crystal's structure and ground state.", "Spin–orbit coupling takes the ground state's density of states at the Fermi level from 0.29 to 0.36 per eV per atom."]}, "run_times": {"this_property": ["r²SCAN+rVV10 single point with electric field gradients (10 atoms, 1,440 k-points): 3.6 min on 4 vCPUs (Intel Xeon).", "r²SCAN+rVV10 single point with electric field gradients on a coarser k-mesh as a check (10 atoms, 720 k-points): 1.8 min on 4 vCPUs (Intel Xeon).", "r²SCAN+rVV10 single point (10 atoms, 300 k-points): 22 s on 16 vCPUs (AMD EPYC).", "Together these used 27 vCPU-minutes."]}}